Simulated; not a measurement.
{"formula": "Th2CoC", "space_group": "Cmcm", "property": "plasma frequency and Fermi velocity", "method": {"name": "r²SCAN", "program": "The DFT code and BoltzTraP2 26.3.1", "known_error": "In our tests on 28 metals, its plasma frequencies missed the measured ones by 13% in the median and were mostly too high, most of all in the magnets Fe and FeSn, at 1.7 and 2.6 times the measured."}, "notes": ["BoltzTraP2 interpolated the bands from 1584 irreducible k-points. The sums over the Fermi surface are at 300 K, without spin–orbit coupling. The plasma frequency is Drude's, unscreened. All electrons are taken to have one mean free path λ, which isn't calculated. Correlations that make electrons heavier are left out.", "The remaining notes are on the crystal's structure and ground state.", "r²SCAN puts the magnetic metals Cr, Fe and Co too low in energy beside many of their compounds, so one that has been made can seem unstable, most of all where that element is among its competing phases."], "structure": {"cell": {"a": 3.776, "b": 21.961, "c": 3.813}, "sites": [["Th", "4c", 0, 0.0713, 0.25], ["Th", "4c", 0, 0.3084, 0.25], ["Co", "4c", 0, 0.4575, 0.25], ["C", "4c", 0, 0.1903, 0.25]], "relaxed_in": "r²SCAN", "starting_structure": "a calculated one from the Alexandria database"}, "values": {"plasma_frequency_eV": 3.64, "rms_fermi_velocity_1e5_m_per_s": 4.16, "resistivity_times_mean_free_path_1e-16_ohm_m2": 17.1, "lowest_plasma_frequency_eV": 1.36, "highest_plasma_frequency_eV": 4.57, "resistivity_times_mean_free_path_along_best_axis_1e-16_ohm_m2": 11.3, "resistivity_times_mean_free_path_along_worst_axis_1e-16_ohm_m2": 103}, "ground_state": {"method": "r²SCAN", "program": "dft", "energy_above_hull_meV_per_atom": 9, "magnetic_order": "none"}, "notes_on_the_results": {"notes": ["The plasma frequency is 4.57 eV along c, 4.14 along a and 1.36 along b, with a root mean square of 3.64. On their own k-mesh, these sums have 0.58 states per eV and atom at the Fermi level.", "The resistivity times λ is 11.3 × 10⁻¹⁶ Ω m² along c, 12.9 along a and 103 along b, with a harmonic mean of 17.1."]}, "run_times": {"this_property": ["r²SCAN single point with band energies, 7 runs (8 atoms, 432 k-points): from 9 s (bands at 320 k-points) to 39 s (bands at 1,584 k-points) on 16 vCPUs, summing to 2.6 min.", "BoltzTraP2, band interpolation and Boltzmann transport, 4 runs (8 atoms, 5 bands): from 4 s (108 irreducible k-points) to 14 s (1,584 irreducible k-points) on 4 vCPUs, summing to 27 s.", "Together these used 43 vCPU-minutes."]}}